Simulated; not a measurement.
{"formula": "Ni2HfSn", "space_group": "Fm-3m", "property": "relaxed structure and ground state", "method": {"name": "r²SCAN", "program": "VASP 6.6.1", "in_general": "The crystal is relaxed with density functional theory in VASP, a plane-wave PAW code, using r²SCAN, a meta-GGA functional, with spin. DFT starts from a learned potential's guess (PET-MAD or PET-OMat) where that lies near the starting structure, and from the starting structure too where the guess goes far. A few collinear magnetic orders are tried wherever a moment survives, and the relaxation keeps the starting symmetry unless such an order lowers it. All this is at 0 K, for perfectly ordered crystals, without zero-point energy, spin–orbit coupling, a Hubbard U or long-range dispersion forces. VASP gives the energies, forces and stresses, and our own optimiser moves the atoms and the cell, with the stress corrected for the finite cutoff.", "caveats": ["Grey tin, the reference for Sn, really lies about 0.02 eV per atom below white tin, the metal (Mehl et al., arXiv:2010.07168), and r²SCAN makes that 0.13. So a metal's formation energy can be about 0.1 eV too high for each Sn atom, as our fit to measured intermetallics also finds, with a wide scatter. That changes its energy above competing phases only as far as elemental Sn is one of those competing phases.", "In tests, the formation energies of hafnium's oxides and nitrides differed by up to 0.07 eV per atom between programs that used the same functional."]}, "notes": ["Grey tin, the reference for Sn, really lies about 0.02 eV per atom below white tin, the metal (Mehl et al., arXiv:2010.07168), and r²SCAN makes that 0.13. So a metal's formation energy can be about 0.1 eV too high for each Sn atom, as our fit to measured intermetallics also finds, with a wide scatter. That changes its energy above competing phases only as far as elemental Sn is one of those competing phases."], "values": {"volume_Å3_per_atom": 15.05, "density_g_per_cm3": 11.44, "formation_energy_eV_per_atom": -0.478, "cohesive_energy_eV_per_atom": 5.21, "band_gap_eV": 0.0, "magnetic_order": "none"}, "structure": {"cell": {"a": 6.221}, "sites": [["Ni", "8c", 0.25, 0.25, 0.25], ["Hf", "4a", 0, 0, 0], ["Sn", "4b", 0.5, 0.5, 0.5]], "relaxed_in": "r²SCAN", "starting_structure": "a measured one from the Crystallography Open Database", "before_relaxation": {"space_group": "Fm-3m", "cell": {"a": 6.24}, "sites": [["Ni", "8c", 0.25, 0.25, 0.25], ["Hf", "4a", 0, 0, 0], ["Sn", "4b", 0.5, 0.5, 0.5]]}}, "measured": ["Measured at an unlisted temperature: a = 6.240 Å (Journal of Magnetism and Magnetic Materials 30, 374, 1983; COD 1523151). The relaxed volume is 0.9% smaller."], "notes_on_the_results": {"notes": ["Relaxed Ni₂HfSn: space group Fm-3m, 4 atoms in the primitive cell, 15.05 Å³ per atom, 11.44 g/cm³", "Neighbours: Ni has 4 Hf at 2.69 Å, 4 Sn at 2.69 Å and 6 Ni at 3.11 Å. Hf has 8 Ni at 2.69 Å and 6 Sn at 3.11 Å. Sn has 8 Ni at 2.69 Å and 6 Hf at 3.11 Å.", "Formation energy: −0.478 eV per atom, from ferromagnetic fcc Ni (space group Fm-3m), hcp Hf (space group P6_3/mmc) and grey Sn (space group Fd-3m).", "Magnetism: no moments. No lower state came from starting with parallel spins.", "Band gap (r²SCAN): none, so it is a metal. The density of states at the Fermi level, averaged over about 0.1 eV, is 0.47 per eV per atom."]}, "run_times": {"this_calculation": ["VASP, r²SCAN single point, 4 runs (4 atoms, light settings): from 50 s (7×7×7 k-mesh) to 2.2 min (7×7×7 k-mesh, spin-polarised) on 4 vCPUs (AMD EPYC), summing to 5.5 min.", "The learned potential PET-OMat, finite-difference Hessian to precondition DFT's relaxation, 2 runs (4 atoms): 9 to 10 s each on 4 vCPUs (AMD EPYC).", "VASP, r²SCAN relaxation (4 atoms, 7×7×7 k-mesh, 2 steps): 1.8 min on 4 vCPUs (AMD EPYC).", "VASP, r²SCAN relaxation (4 atoms, 12×12×12 k-mesh, 2 steps): 2.8 min on 16 vCPUs (AMD EPYC).", "VASP, r²SCAN single point with band energies (4 atoms, 9×9×9 k-mesh, bands at 72 k-points): 2.7 min on 4 vCPUs (AMD EPYC).", "Together these used 86 vCPU-minutes."]}}